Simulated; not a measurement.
{"formula": "BaPtSn", "space_group": "P2_13", "property": "phonon-limited electrical resistivity", "method": {"name": "Harmonic phonons and their coupling to the electrons by linear response in PBEsol, with spin–orbit coupling, and then the Boltzmann equation, whose result our own script scales to the converged plasma energy", "program": "dft", "known_error": "In our tests on 16 heavy metals it gave 0.6 to 1.3 times the measured resistivities, and typically 0.85 times."}, "notes": ["The mesh of phonons stands for a supercell 12 Å wide. The electrons' smearing of 0.4 eV, with which the phonons were calculated, can hide a weak charge-density wave. For the sums over the Fermi surface, the phonons and their coupling were interpolated onto a much denser mesh.", "The wire is a square one along an edge of the cubic cell, whose walls scatter every electron diffusely. Wires in other directions may differ: in our two tests on cubic metals, they gave up to 7% more in NiAl, and about twice as much in ReO₃.", "In our tests on 19 superconductors, which were without spin–orbit coupling, λ in PBEsol missed the value inferred from experiment by a factor of 1.4 on average.", "It's in PBEsol since we don't run r²SCAN's linear response with spin–orbit coupling."], "caution": "Some of these results are doubtful; see the notes after them.", "values": {"resistivity_300K_microohm_cm": 48, "resistivity_rise_300K_percent_per_K": 0.34, "resistivity_77K_microohm_cm": 11, "resistivity_of_8nm_wire_along_best_of_three_axes_300K_microohm_cm": 99, "current_weighted_mean_free_path_300K_nm": 12, "drude_lifetime_300K_fs": 23, "electronic_thermal_conductivity_by_wiedemann_franz_300K_W_per_m_K": 15, "plasma_energy_eV": 2.1, "root_mean_square_fermi_speed_1e6_m_per_s": 0.48, "states_of_both_spins_at_fermi_level_per_eV_per_atom": 0.21, "electron_phonon_coupling_lambda": 0.19, "transport_electron_phonon_coupling": 0.18, "phonon_energy_below_which_half_of_the_transport_coupling_lies_meV": 7.9, "phonon_energy_below_which_half_of_the_resistivity_at_77K_lies_meV": 7.4}, "structure": {"cell": {"a": 7.15}, "sites": [["Ba", "4a", 0.3458, 0.3458, 0.3458], ["Pt", "4a", 0.081, 0.081, 0.081], ["Sn", "4a", 0.6606, 0.6606, 0.6606]], "relaxed_in": "r²SCAN", "starting_structure": "a calculated one, made by putting other elements into a structure from the Materials Project or the Crystallography Open Database and relaxing it with the learned potential PET-OMat"}, "ground_state": {"method": "r²SCAN", "program": "dft", "energy_above_hull_meV_per_atom": 0, "magnetic_order": "none"}, "notes_on_the_results": {"notes": ["The values aren't for the structure given, but for the one to which it relaxes again in PBEsol without spin–orbit coupling, where its volume is 2.8% smaller.", "In μΩ cm, the resistivity is 1207 times the transport coupling, λ_tr, over the square of the plasma energy in eV, times 0.99 for how fully 300 K excites the phonons, and times 1.00 for the rest: the current favours the states that scatter least, and the bands change within kT of the Fermi level. The rise with temperature and the value at 77 K are by Ziman's formula, which at 77 K lay 10 to 80% above the full Boltzmann equation in our tests.", "The mean free path isn't scaled to the converged plasma energy, and its convergence with the mesh for the Fermi surface wasn't checked. With an eighth of the points on the mesh for the Fermi surface, the resistivity comes out within 1%, and the wire's differs by under 1%. The full mesh's density of states is within 3% of the converged one. The phonons' own mesh wasn't refined. At q = (0.5, 0, 0) and q = (0.5, 0.5, 0.5) in the reciprocal axes of the cell that is given, where a distortion would double the primitive cell, the phonons are merely interpolated, so an instability there could be missed."]}, "run_times": {"this_property": ["PBEsol single point, 2 runs (12 atoms): 10 s (32 k-points) and 30 s (250 k-points) on 4 vCPUs (Intel Xeon).", "PBEsol relaxation (12 atoms, 108 k-points, 5 steps): 29 s on 4 vCPUs (Intel Xeon).", "PBEsol+SOC DFPT electron–phonon coupling with its ground state, Boltzmann resistivity and Eliashberg equations (12 atoms, 108 k-points, 4-point q-mesh, 2,048-point fine k- and q-mesh): 1.8 h on 60 vCPUs (Intel Xeon).", "Together these used 105 vCPU-hours."]}}